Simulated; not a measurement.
{"formula": "La6CmO12", "space_group": "R-3", "property": "relaxed structure and formation energy", "method": {"name": "r²SCAN", "program": "dft", "known_error": "On compounds of Pa to Cm in our tests, with or without rVV10, it missed over 50 measured formation enthalpies by 0.07 to 0.08 eV per atom and 147 volumes by 2.2% on average."}, "notes": ["DFT took every step of the relaxation. No distortion of lower symmetry was looked for, except any that an order of spins or orbitals brings, so the crystal may be unstable against one.", "The values with spin–orbit coupling rest on a further run, with no atom moved and the spins started along c. All the others leave it out. With Pa to Cm we haven't tested the coupling's effect on the formation energy against measurement, and it can differ much between functionals and between programs.", "The hull is built from a list of measured and predicted phases of these elements, in the same method. Most of those were relaxed by a learned potential and then loosely by DFT, which in a few left the potential's cell as it was.", "In our tests the cohesive energies of Th to Cm missed by up to 1 eV per atom.", "The density takes Cm's mass number as 247.", "A label such as O1 counts that element's sites, in the structure's order.", "Our list of phases has no other structure of this formula, so none was compared.", "Nearly all the compounds of Cm from which the hull is built are copies of like elements' compounds, so a missing competing phase is likelier than usual.", "A partly filled 5f shell has several states in r²SCAN, and a calculation can end in one that is up to 0.1 eV per atom above the lowest, with another gap and another ranking of the magnetic orders.", "The moments on curium are the spins alone, without the orbital moment, which opposes the spin and is usually as large or larger. The real moments on curium, and their order, may be quite different, or they may vanish.", "Curium has no stable isotope, so this crystal is radioactive.", "r²SCAN can choose the wrong magnetic order, or give one to a crystal that really has none."], "caution": "Some of these results are doubtful; see the notes after them.", "values": {"formation_energy_eV_per_atom": -3.414, "energy_above_hull_meV_per_atom": 0, "cohesive_energy_eV_per_atom": 6.65, "band_gap_eV": 0.96, "gap_is_direct": false, "least_direct_gap_eV": 0.99, "density_g_per_cm3": 6.7, "volume_Å3_per_atom": 16.6, "magnetic_order": "ferromagnetic", "kind_of_order_is_decided_in_this_method": false, "net_moment_μB_per_formula_unit": 4.0, "formation_energy_with_spin_orbit_eV_per_atom": -3.445, "band_gap_with_spin_orbit_eV": 1.01, "dimensions_of_bonding": 3, "is_polar": false, "nearest_neighbours_Å": {"Cm–O": 2.1, "La–O": 2.35}, "neighbours": {"La": "7 O at 2.35 to 2.76 Å", "Cm": "6 O at 2.10 Å [CmO₆ octahedron, angles 83 to 97°]", "O1": "4 La at 2.35 to 2.44 Å", "O2": "1 Cm at 2.10 Å and 3 La (1 at 2.55, 1 at 2.58 and 1 at 2.76 Å)"}, "shortest_distances_of_other_pairs_Å": {"La–La": 3.82, "La–Cm": 3.84}, "lowest_mixture_of_other_formulas": [{"formula": "La3CmO7", "space_group": "Cmcm", "share_of_atoms": 0.579, "formation_energy_eV_per_atom": -3.361, "structure_is_by_analogy": true}, {"formula": "La2O3", "space_group": "P-3m1", "share_of_atoms": 0.263, "formation_energy_eV_per_atom": -3.683, "structure_is_from": "the Materials Project"}, {"formula": "La2O2(O2)", "space_group": "C2/m", "share_of_atoms": 0.158, "formation_energy_eV_per_atom": -3.141, "structure_is_by_analogy": true}], "energy_above_that_mixture_meV_per_atom": -3}, "structure": {"cell": {"a": 10.453, "c": 10.002}, "sites": [["La", "18f", 0.0447, 0.2538, 0.6465], ["Cm", "3a", 0, 0, 0], ["O", "18f", 0.0356, 0.2265, 0.4036], ["O", "18f", 0.0438, 0.1911, 0.8933]], "relaxed_in": "r²SCAN", "before_relaxation": {"source": "a guess, made by putting other elements into another crystal's structure, with its cell estimated from like compounds, by learned potentials and a fit to DFT's volumes", "space_group": "R-3", "cell": {"a": 10.522, "c": 9.897}, "sites": [["La", "18f", 0.054, 0.2606, 0.6551], ["Cm", "3a", 0, 0, 0], ["O", "18f", 0.0411, 0.2256, 0.4009], ["O", "18f", 0.042, 0.2076, 0.8965]]}}, "notes_on_the_results": {"notes": ["The lowest orders that were compared lie within 1 meV per magnetic atom of each other, so in this method the crystal would order only below about 10 K, if at all, unless other pairs of spins couple more strongly.", "Through its 7 O, La shares edges with 8 La and 1 Cm, and corners with 2 La and 1 Cm. Through its 6 O, Cm shares edges with 6 La, and corners with 6 La.", "The formation energy is relative to double hcp La, antiferromagnetic distorted double hcp Cm and O₂ molecules.", "The relaxed crystal is itself among the listed phases, one built by analogy with a form of La₆UO₁₂.", "The magnetic order is undecided, since the lowest states are too close to rank with confidence.", "The gap depends on the order: in r²SCAN and on the same k-points, another state, with opposed spins and no net moment, has a gap that is 0.20 eV wider.", "The band gap is indirect, from a point near k = (0.4, 0.24, 0.09) to the zone-boundary point k = (0.5, 0.5, 0). At their nearest, the two edges' k-points lie 0.23 Å⁻¹ apart. Both edges of the gap belong to the majority spin. The least direct gap within one spin lies at the zone-boundary point k = (0.5, 0.5, 0). r²SCAN puts the filled 5f levels of curium too high and the empty ones too low, so the real gap may be much wider than r²SCAN's, as it was by 1.5 to 2 eV in our tests of three dioxides. Here k is in the reciprocal axes of the conventional cell."]}, "run_times": {"relaxation_and_ground_state": ["r²SCAN single point, 2 runs (19 atoms, 54 k-points, spin-polarised): 35 s and 52 s (light settings) on 4 vCPUs.", "r²SCAN single point, 9 runs (spin-polarised): from 11 s (19 atoms, 4×4×4 k-mesh, light settings) to 2.3 min (38 atoms, 32 k-points, light settings) on 16 vCPUs, summing to 9.0 min.", "r²SCAN relaxation (19 atoms, 144 k-points, spin-polarised, 9 steps): 4.2 min on 16 vCPUs (Intel Xeon).", "r²SCAN single point with band energies, 3 runs (19 atoms, spin-polarised): from 37 s (54 k-points, bands at 16 k-points) to 43 s (144 k-points, bands at 45 k-points) on 16 vCPUs (Intel Xeon), summing to 2.0 min.", "r²SCAN+SOC single point with band energies (19 atoms, 54 k-points, bands at 16 k-points): 3.0 min on 16 vCPUs (Intel Xeon).", "Together these used 5.0 vCPU-hours."]}}